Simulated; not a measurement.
{"formula": "CaCuP2O7", "space_group": "P2_1/c", "property": "magnetic order and moments", "units": {"net spin moment": "μB per formula unit", "spin moment of Cu": "μB"}, "notes": ["An atom's calculated moment is the spin within a sphere whose radius is about 0.4 of its shortest bond. That isn't what is measured: in an ionic crystal it leaves out part of the ion's spin, a tenth in one test. So no difference from a measured moment is worked out.", "The measured volume is a single paper's, mostly at room temperature, and other papers' can differ from it by 1 or 2%.", "A ground state's magnetic order is among collinear orders.", "A ground state's net spin moment is of the spins alone.", "A ground state's spin moment of Cu is of the spin within an atomic sphere.", "A hybrid's magnetic order is among a few collinear orders from r²SCAN's search.", "The starting structure is a measured one from the Crystallography Open Database, with 44 atoms in the primitive cell.", "The ground states with a U are in r²SCAN+U (U = 3 eV on Cu).", "Each ground state has the lowest of a few collinear magnetic orders, which needn't be the real crystal's.", "A method without structure_from relaxed the crystal itself. Its time sums all of its runs on this crystal, with any search of magnetic orders. A method with structure_from starts from that ground state, whose runs its time leaves out, and so does one with relaxed_again_from, which then relaxes the crystal by its own method. Runs on elements and free atoms, which many crystals share, are mostly left out too. Machines differ, so like runs' times can differ severalfold. K-points are counted before symmetry."], "calculated": {"the local density approximation": [{"method": "LDA", "program": "dft", "qualified_as": {"net spin moment": "in its own antiferromagnetic order"}, "values": {"magnetic order": "antiferromagnetic", "net spin moment": 0.0, "spin moment of Cu": 0.61}, "volume_above_measured_percent": -4.9, "vCPU_hours": 3.8, "longest_run": "LDA single point with band energies (44 atoms, 105 k-points, bands at 173 k-points, spin-polarised): 3.5 min on 16 vCPUs (Intel Xeon)"}], "GGAs": [{"method": "BLYP", "program": "dft", "qualified_as": {"net spin moment": "in its own antiferromagnetic order"}, "values": {"magnetic order": "antiferromagnetic", "net spin moment": 0.0, "spin moment of Cu": 0.64}, "volume_above_measured_percent": 8.6, "vCPU_hours": 3.6, "longest_run": "BLYP single point (44 atoms, 72 k-points, spin-polarised): 1.9 min on 16 vCPUs (Intel Xeon)"}, {"method": "PBE", "program": "dft", "qualified_as": {"net spin moment": "in its own antiferromagnetic order"}, "values": {"magnetic order": "antiferromagnetic", "net spin moment": 0.0, "spin moment of Cu": 0.64}, "volume_above_measured_percent": 4.7, "vCPU_hours": 3.3, "longest_run": "PBE relaxation (44 atoms, 36 k-points, spin-polarised, 7 steps): 92 s on 16 vCPUs (AMD EPYC)"}, {"method": "PBEsol", "program": "dft", "qualified_as": {"net spin moment": "in its own antiferromagnetic order"}, "values": {"magnetic order": "antiferromagnetic", "net spin moment": 0.0, "spin moment of Cu": 0.63}, "volume_above_measured_percent": -0.4, "vCPU_hours": 4.0, "longest_run": "PBEsol single point with band energies (44 atoms, 72 k-points, bands at 154 k-points, spin-polarised): 2.4 min on 16 vCPUs (AMD EPYC)"}, {"method": "revPBE", "program": "dft", "qualified_as": {"net spin moment": "in its own antiferromagnetic order"}, "values": {"magnetic order": "antiferromagnetic", "net spin moment": 0.0, "spin moment of Cu": 0.65}, "volume_above_measured_percent": 9.1, "vCPU_hours": 4.3, "longest_run": "revPBE single point with band energies (44 atoms, 72 k-points, bands at 156 k-points, spin-polarised): 4.0 min on 16 vCPUs (Intel Xeon)"}, {"method": "RPBE", "program": "dft", "qualified_as": {"net spin moment": "in its own antiferromagnetic order"}, "values": {"magnetic order": "antiferromagnetic", "net spin moment": 0.0, "spin moment of Cu": 0.65}, "volume_above_measured_percent": 10.4, "vCPU_hours": 3.2, "longest_run": "RPBE single point with band energies (44 atoms, 72 k-points, bands at 156 k-points, spin-polarised): 88 s on 16 vCPUs (AMD EPYC)"}], "GGAs with dispersion forces": [{"method": "PBE+D3", "program": "dft", "qualified_as": {"net spin moment": "in its own antiferromagnetic order"}, "values": {"magnetic order": "antiferromagnetic", "net spin moment": 0.0, "spin moment of Cu": 0.64}, "volume_above_measured_percent": 0.5, "vCPU_hours": 4.3, "longest_run": "PBE+D3 single point with band energies (44 atoms, 72 k-points, bands at 128 k-points, spin-polarised): 2.9 min on 16 vCPUs (AMD EPYC)"}, {"method": "revPBE+D3", "program": "dft", "qualified_as": {"net spin moment": "in its own antiferromagnetic order"}, "values": {"magnetic order": "antiferromagnetic", "net spin moment": 0.0, "spin moment of Cu": 0.65}, "volume_above_measured_percent": 0.2, "vCPU_hours": 4.3, "longest_run": "revPBE+D3 single point with band energies (44 atoms, 72 k-points, bands at 92 k-points, spin-polarised): 3.4 min on 16 vCPUs (AMD EPYC)"}], "meta-GGAs": [{"method": "r²SCAN", "program": "dft", "qualified_as": {"net spin moment": "in its own antiferromagnetic order"}, "values": {"magnetic order": "antiferromagnetic", "net spin moment": 0.0, "spin moment of Cu": 0.72}, "volume_above_measured_percent": -0.1, "vCPU_hours": 3.4, "longest_run": "r²SCAN single point with band energies (44 atoms, 72 k-points, bands at 79 k-points, spin-polarised): 2.2 min on 16 vCPUs (Intel Xeon)"}, {"method": "r²SCAN+D3", "program": "dft", "qualified_as": {"net spin moment": "in its own antiferromagnetic order"}, "values": {"magnetic order": "antiferromagnetic", "net spin moment": 0.0, "spin moment of Cu": 0.72}, "volume_above_measured_percent": -1.8, "vCPU_hours": 3.0, "longest_run": "r²SCAN+D3 single point with band energies (44 atoms, 105 k-points, bands at 52 k-points, spin-polarised): 2.0 min on 16 vCPUs (Intel Xeon)"}, {"method": "r²SCAN+D4", "program": "dft", "qualified_as": {"net spin moment": "in its own antiferromagnetic order"}, "values": {"magnetic order": "antiferromagnetic", "net spin moment": 0.0, "spin moment of Cu": 0.72}, "volume_above_measured_percent": -1.5, "vCPU_hours": 4.2, "longest_run": "r²SCAN+D4 single point (44 atoms, 72 k-points, spin-polarised): 5.3 min on 16 vCPUs (Intel Xeon)"}, {"method": "r²SCAN+rVV10", "program": "dft", "qualified_as": {"net spin moment": "in its own antiferromagnetic order"}, "values": {"magnetic order": "antiferromagnetic", "net spin moment": 0.0, "spin moment of Cu": 0.72}, "volume_above_measured_percent": -1.8, "vCPU_hours": 3.7, "longest_run": "r²SCAN+rVV10 single point (44 atoms, 105 k-points, spin-polarised): 2.9 min on 16 vCPUs (AMD EPYC)"}], "functionals with a Hubbard U": [{"method": "r²SCAN+U", "program": "dft", "qualified_as": {"magnetic order": "undecided", "net spin moment": "in its own antiferromagnetic order"}, "values": {"magnetic order": "antiferromagnetic", "net spin moment": 0.0, "spin moment of Cu": 0.75}, "volume_above_measured_percent": 0.1, "vCPU_hours": 4.4, "longest_run": "r²SCAN+U search for the lowest filling of the orbitals (44 atoms, 6 k-points, spin-polarised, light settings): 5.5 min on 4 vCPUs (AMD EPYC)"}], "hybrid functionals": [{"method": "B3LYP", "program": "dft", "qualified_as": {"magnetic order": "undecided", "net spin moment": "in its own antiferromagnetic order"}, "values": {"magnetic order": "antiferromagnetic", "net spin moment": 0.0, "spin moment of Cu": 0.77}, "volume_above_measured_percent": 4.8, "vCPU_hours": 19, "longest_run": "B3LYP single point (44 atoms, 18 k-points, spin-polarised): 15 min on 32 vCPUs (Intel Xeon)"}, {"method": "HSE06", "program": "dft", "qualified_as": {"magnetic order": "undecided", "net spin moment": "in its own antiferromagnetic order"}, "values": {"magnetic order": "antiferromagnetic", "net spin moment": 0.0, "spin moment of Cu": 0.79}, "volume_above_measured_percent": 1.9, "vCPU_hours": 15, "longest_run": "PBEsol+U search for the lowest filling of the orbitals (44 atoms, 6 k-points, spin-polarised, light settings): 6.6 min on 4 vCPUs (Intel Xeon)"}, {"method": "HSE06+D3", "program": "dft", "qualified_as": {"magnetic order": "undecided", "net spin moment": "in its own antiferromagnetic order"}, "values": {"magnetic order": "antiferromagnetic", "net spin moment": 0.0, "spin moment of Cu": 0.79}, "volume_above_measured_percent": -2.2, "vCPU_hours": 20, "longest_run": "HSE06+D3 single point (44 atoms, 18 k-points, spin-polarised): 13 min on 32 vCPUs (AMD EPYC)"}, {"method": "HSEsol", "program": "dft", "qualified_as": {"magnetic order": "undecided", "net spin moment": "in its own antiferromagnetic order"}, "values": {"magnetic order": "antiferromagnetic", "net spin moment": 0.0, "spin moment of Cu": 0.78}, "volume_above_measured_percent": -1.6, "vCPU_hours": 62, "longest_run": "HSEsol relaxation (44 atoms, 18 k-points, spin-polarised, 8 steps): 42 min on 32 vCPUs (AMD EPYC)"}, {"method": "PBE0", "program": "dft", "qualified_as": {"magnetic order": "undecided", "net spin moment": "in its own antiferromagnetic order"}, "values": {"magnetic order": "antiferromagnetic", "net spin moment": 0.0, "spin moment of Cu": 0.79}, "volume_above_measured_percent": 1.7, "vCPU_hours": 15, "longest_run": "PBE0 single point (44 atoms, 18 k-points, spin-polarised): 8.3 min on 32 vCPUs (AMD EPYC)"}, {"method": "r²SCAN0", "program": "dft", "qualified_as": {"magnetic order": "undecided", "net spin moment": "in its own antiferromagnetic order"}, "values": {"magnetic order": "antiferromagnetic", "net spin moment": 0.0, "spin moment of Cu": 0.82}, "volume_above_measured_percent": -1.0, "vCPU_hours": 17, "longest_run": "r²SCAN0 single point (44 atoms, 18 k-points, spin-polarised): 8.0 min on 32 vCPUs (AMD EPYC)"}, {"method": "r²SCANh", "program": "dft", "qualified_as": {"magnetic order": "undecided", "net spin moment": "in its own antiferromagnetic order"}, "values": {"magnetic order": "antiferromagnetic", "net spin moment": 0.0, "spin moment of Cu": 0.77}, "volume_above_measured_percent": -0.5, "vCPU_hours": 13, "longest_run": "PBEsol+U search for the lowest filling of the orbitals (44 atoms, 6 k-points, spin-polarised, light settings): 6.6 min on 4 vCPUs (Intel Xeon)"}]}}